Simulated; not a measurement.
{"formula": "ZnGa5Sn", "space_group": "P4/mmm", "property": "orbital make-up of the electronic states", "method": {"name": "r²SCAN, with Löwdin's projections of the states", "program": "our DFT code", "known_error": "In our tests on 61 crystals, our DFT code and VASP agreed within 0.05 eV on a centre and 1 point on a share nine times in ten, but another choice of orbitals often changes a share by 10 to 60% of itself, and typically moves a centre by 0.1 eV, or by 0.3 for an early metal's d and 0.7 for a metal's p."}, "notes": ["Our DFT code projects the states on free atoms' orbitals, made orthogonal by Löwdin's method, and our own script averages over energy, so counts and shares are approximate.", "A shell's centre is the mean energy of the middle 80% of its filled states, over all its element's atoms, and its marks are the means around their 10% and 90% points. Its count includes its share of the bonds, so a formally empty shell has one too.", "In our tests against measurement (in arXiv:1505.05245 and arXiv:2007.11150), r²SCAN put the d states of Zn and Cd 1.6 to 3.2 eV too high.", "Energies are from the Fermi level, and states are counted down to −17 eV. A shell may have gaps between its marks, so its centre is a mean and needn't be a level. Weight in a distant band can pull a mark far out, and the centre too.", "Densities of states are of both spins, and are converged to about 5%, except beside narrow peaks and in dips. Those at the Fermi level are averaged over about 0.1 eV, so beside a steep edge they take in its tail.", "The rest of the states lies in shells that aren't named, such as most elements' outer s, or in no orbital, as between the atoms. Most metals' empty p shells aren't projected on, so their neighbours' counts and shares take in part of that weight.", "These states are calculated without spin–orbit coupling, which would split Sn 5p.", "The remaining notes are on the crystal's structure and ground state.", "r²SCAN puts grey tin, the reference for Sn, about 0.1 eV per atom too far below white tin, the metal (against the real difference in Mehl et al., arXiv:2010.07168). So a metal's formation energy can be about 0.1 eV too high for each Sn atom, as our fit to measured intermetallics also finds, with a wide scatter. That changes its energy above the hull only where elemental Sn is a competing phase."], "values": {"filled_shells": {"Zn 3d": {"electrons_per_atom": 9.9, "centre_eV": -7.83, "lower_mark_eV": -8.1, "upper_mark_eV": -7.4}, "Ga 4s": {"electrons_per_atom": 1.3, "centre_eV": -5.64, "lower_mark_eV": -10.3, "upper_mark_eV": -1.2}, "Ga 4p": {"electrons_per_atom": 2.0, "centre_eV": -4.3, "lower_mark_eV": -9.3, "upper_mark_eV": -0.7}, "Sn 5s": {"electrons_per_atom": 1.4, "centre_eV": -6.64, "lower_mark_eV": -10.2, "upper_mark_eV": -1.6}, "Sn 5p": {"electrons_per_atom": 2.3, "centre_eV": -3.44, "lower_mark_eV": -8.1, "upper_mark_eV": -0.6}}, "states_at_the_fermi_level_per_eV_per_atom": 0.36, "mean_states_per_eV_per_atom_in_ranges_from_the_fermi_level": {"−1.5 to 0 eV": 0.36, "−0.3 to 0 eV": 0.37, "0 to 0.3 eV": 0.35, "0 to 1.5 eV": 0.38}, "shares_at_the_fermi_level_percent": {"Ga 4p": 49, "Ga 4s": 24, "Sn 5p": 15, "Sn 5s": 4, "Zn 3d": 1, "the rest": 8}, "states_at_the_fermi_level_per_eV_per_atom_of_its_element": {"Zn 3d": 0.013, "Ga 4s": 0.12, "Ga 4p": 0.25, "Sn 5s": 0.089, "Sn 5p": 0.38}}, "structure": {"cell": {"a": 4.081, "c": 8.223}, "sites": [["Zn", "1a", 0, 0, 0], ["Ga", "1c", 0.5, 0.5, 0], ["Ga", "4i", 0, 0.5, 0.2409], ["Sn", "1d", 0.5, 0.5, 0.5]], "relaxed_in": "r²SCAN", "starting_structure": "a calculated one from the Alexandria database"}, "ground_state": {"method": "r²SCAN", "program": "our DFT code", "energy_above_hull_meV_per_atom": 140, "magnetic_order": "none"}, "notes_on_the_results": {"notes": ["Within 1.5 eV of the Fermi level the density of states, per eV and atom and averaged over about 0.1 eV, is highest (0.44) at +0.95 eV. Within 1.5 eV of the Fermi level it is lowest (0.32) at +0.30 eV."]}, "run_times": {"this_property": ["Our DFT code, r²SCAN single point with density of states (7 atoms, 405 k-points, 2,048-point k-mesh for the density of states): 36 s on 4 vCPUs (AMD EPYC)."]}}